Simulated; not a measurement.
{"formula": "CoRhF6", "space_group": "P-1", "property": "dielectric response", "method": {"name": "r²SCAN+U (U = 2.3 eV on Co) finite displacements for the vibrations and the Born charges, by forces and Berry phases, and HSE06 perturbation theory for the electronic permittivity, at 0 K, in its magnetic order", "program": "dft", "known_error": "In our tests of this method on magnetic insulators in which HSE06 gave a value, most of them with a U, the electronic permittivity was typically 5% from the measured one (12 crystals, whose mean errors reached 10%), and the static one typically 7% (15, many measured at room temperature, whose mean errors reached 21%), but no tested crystal had a moment on a 4d or 5d metal."}, "notes": ["Perturbation theory here doesn't take r²SCAN with spin, so the electronic permittivity is HSE06's, on the same structure.", "The indices and the reflectance, at normal incidence, hold well below the gap and above the vibrations, and the polarisability is by Clausius and Mossotti's relation. A single permittivity is a mean over directions, and the single index and the reflectance follow from the mean electronic permittivity. The principal indices are listed lowest first, and the birefringence is their spread.", "Tensors have x along a and y in the plane of a and b, and a Born tensor is that of the atom at its site's listed position, with a row for each direction of the field. An element's sites are numbered in the structure's order.", "The listed frequencies are harmonic, at Γ and transverse, with each degenerate set given once. Stability away from Γ wasn't calculated.", "The remaining notes are on the crystal's structure and ground state.", "r²SCAN+U can choose the wrong magnetic order, or give one to a crystal that really has none.", "With a U, an order of the d orbitals can distort a crystal far more than it really does."], "caution": "Some of these results are doubtful; see the notes after them.", "values": {"static_permittivity": 5.94, "electronic_permittivity": 3.76, "ionic_permittivity": 2.19, "refractive_index": 1.94, "principal_refractive_indices": [1.758, 1.854, 2.179], "birefringence": 0.421, "reflectance_below_the_gap": 0.102, "electronic_polarisability_Å3_per_formula_unit": 11.1, "static_permittivity_tensor": [[5.71, -0.44, 0.71], [-0.44, 5.46, 0.35], [0.71, 0.35, 6.66]], "electronic_permittivity_tensor": [[3.9, -0.46, 0.67], [-0.46, 3.46, -0.2], [0.67, -0.2, 3.92]], "born_charges_e": [{"site": "Co", "mean": 2.19, "tensor": [[2.11, 0.19, -0.73], [0.84, 1.98, 0.43], [-0.37, 0.48, 2.48]]}, {"site": "Rh", "mean": 4.11, "tensor": [[4.33, -0.03, 0.35], [-0.96, 3.86, 0.45], [0.98, 0.26, 4.13]]}, {"site": "F1", "mean": -1.13, "tensor": [[-0.6, 0.34, 0.12], [0.15, -1.53, -1.0], [0.04, -0.8, -1.26]]}, {"site": "F2", "mean": -1.01, "tensor": [[-1.55, 0.07, -0.66], [0.4, -0.48, 0.08], [-0.96, 0.02, -0.98]]}, {"site": "F3", "mean": -1.02, "tensor": [[-1.07, -0.48, 0.72], [-0.49, -0.91, 0.49], [0.61, 0.41, -1.07]]}], "infrared_active_frequencies_cm-1": [187, 195, 211, 229, 241, 272, 345, 361, 389, 554, 566, 574], "permittivity_that_each_adds": [0.14, 0.35, 0.13, 0.1, 0.01, 0.11, 0.06, 0.12, 0.08, 0.33, 0.39, 0.37], "other_optical_frequencies_cm-1": [148, 150, 226, 254, 279, 294, 514, 530, 553], "highest_polar_longitudinal_frequency_cm-1": 664}, "structure": {"cell": {"a": 4.939, "b": 4.99, "c": 5.335, "alpha": 62.79, "beta": 62.55, "gamma": 60.72}, "sites": [["Co", "1a", 0, 0, 0], ["Rh", "1h", 0.5, 0.5, 0.5], ["F", "2i", 0.1134, 0.7377, 0.7444], ["F", "2i", 0.2597, 0.5972, 0.2551], ["F", "2i", 0.3981, 0.1069, 0.7483]], "relaxed_in": "r²SCAN+U (U = 2.3 eV on Co)", "starting_structure": "a calculated one from the Open Quantum Materials Database"}, "ground_state": {"method": "r²SCAN+U", "program": "dft", "energy_above_hull_meV_per_atom": 0, "magnetic_order": "antiferromagnetic", "kind_of_order_is_decided_in_this_method": false}, "notes_on_the_results": {"notes": ["Those differ slightly, which adds to the error of any difference between the runs, and can by itself fail a check.", "Of the 2.19 that the ions add to the mean permittivity, 0.39 comes from the vibration at 566 cm⁻¹ (kinetic energy 74% F and 25% Rh), 0.37 from that at 574 cm⁻¹ (75% F and 25% Rh) and 0.35 from that at 195 cm⁻¹ (53% Co and 44% F). The lowest vibration that adds 0.1 or more is at 187 cm⁻¹ (68% F and 30% Co), and adds 0.14. The polar vibrations' mean frequency, weighted by what each adds and taken over inverse squares, is 295 cm⁻¹.", "The lowest optical vibration's kinetic energy is 100% F, and the highest one's 75% F and 25% Rh.", "Where the gap without exact exchange is narrow or closed, as it is here, HSE06's electronic permittivity can be far off.", "The structure's symmetry forbids piezoelectricity.", "For comparison, the crystal was relaxed again and calculated wholly in PBEsol, with a U of 3.32 eV on Co and 3.5 eV on Rh. Its volume there is 0.6% larger. Its gap on the k-mesh is then 0.41 eV. That gives a mean electronic permittivity of 6.46 and a static one of 8.75, with the lowest vibration at 134 cm⁻¹. That relaxation, and any run in PBEsol with phonons or Berry phases, count in this record's times, but not in its values.", "The remaining notes are on the crystal's structure and ground state.", "The crystal's relaxation began in space group R-3 with 8 atoms in the primitive cell, and didn't keep that symmetry.", "The crystal has moments on Rh, which has no U, and in our tests on such compounds so narrow a gap in r²SCAN+U was typically a seventh of HSE06's.", "The ground state leaves out spin–orbit coupling, which is strong on Rh, and can change or remove the moments, and with them the order and any gap."]}, "run_times": {"this_property": ["r²SCAN+U finite-difference Γ-point phonons with their ground state (16 atoms, 200 k-points, spin-polarised): 11 min on 16 vCPUs (AMD EPYC).", "r²SCAN+U single point with Berry-phase polarisation, 25 runs (16 atoms, 280 k-points, spin-polarised): 25 to 94 s each on 16 vCPUs, summing to 27 min.", "HSE06 single point (16 atoms, 48 k-points, spin-polarised): 19 min on 16 vCPUs (AMD EPYC).", "HSE06 DFPT permittivity and Born charges with their ground state (16 atoms, 48 k-points, further k-points of its own for the field's response, spin-polarised): 14 min on 32 vCPUs (AMD EPYC).", "PBEsol+U single point, 8 runs (16 atoms, spin-polarised): from 7 s (24 k-points, light settings) to 19 s (60 k-points) on 4 vCPUs (AMD EPYC), summing to 1.7 min.", "PBEsol+U single point, 2 runs (16 atoms, spin-polarised): 18 s (192 k-points) and 20 s (200 k-points) on 16 vCPUs (AMD EPYC).", "PBEsol+U search for the lowest filling of the orbitals, 2 runs (16 atoms, 18 k-points, spin-polarised, light settings): 10 to 49 s each on 4 vCPUs (AMD EPYC).", "PBEsol+U single point, 2 runs (16 atoms, spin-polarised): 9 s (24 k-points, light settings) and 32 s (60 k-points) on 4 vCPUs (AMD EPYC).", "PBEsol+U relaxation (16 atoms, 96 k-points, spin-polarised, 8 steps): 23 s on 16 vCPUs (AMD EPYC).", "PBEsol+U single point with band energies, 3 runs (16 atoms, 200 k-points, spin-polarised): from 16 s (bands at 15 k-points) to 27 s (bands at 305 k-points) on 16 vCPUs (AMD EPYC), summing to 61 s.", "PBEsol+U DFPT Γ-point phonons, permittivity and Born charges with their ground state (16 atoms, 200 k-points, 800-point k-mesh for the field's response in a reduced basis, spin-polarised): 46 min on 32 vCPUs (Intel Xeon).", "Together these used 48 vCPU-hours."]}}